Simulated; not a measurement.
{"formula": "Ni7PdSi8", "space_group": "P-1", "property": "orbital make-up of the electronic states", "method": {"name": "r²SCAN, with Löwdin's projections of the states", "program": "our DFT code", "known_error": "In our tests on 61 crystals, our DFT code and VASP agreed within 0.05 eV on a centre and 1 point on a share nine times in ten, but another choice of orbitals often changes a share by 10 to 60% of itself, and typically moves a centre by 0.1 eV, or by 0.3 for an early metal's d and 0.7 for a metal's p."}, "notes": ["Our DFT code projects the states on free atoms' orbitals, made orthogonal by Löwdin's method, and our own script averages over energy, so counts and shares are approximate.", "A shell's centre is the mean energy of the middle 80% of its filled states, over all its element's atoms, and its marks are the means around their 10% and 90% points. Its count includes its share of the bonds, so a formally empty shell has one too.", "Energies are from the Fermi level, and states are counted down to −12 eV, or −17 for Si 3p. A shell may have gaps between its marks, so its centre is a mean and needn't be a level. Weight in a distant band can pull a mark far out, and the centre too.", "Densities of states are of both spins, and are converged to about 5%, except beside narrow peaks and in dips. Those at the Fermi level are averaged over about 0.1 eV, so beside a steep edge they take in its tail.", "The rest of the states lies in shells that aren't named, such as most elements' outer s, or in no orbital, as between the atoms. Most metals' empty p shells aren't projected on, so their neighbours' counts and shares take in part of that weight."], "structure": {"cell": {"a": 7.653, "b": 7.67, "c": 8.481, "alpha": 114.39, "beta": 114.27, "gamma": 94.95}, "sites": [["Ni", "2i", 0.029, 0.3393, 0.3773], ["Ni", "2i", 0.1616, 0.9668, 0.6213], ["Ni", "2i", 0.2247, 0.9147, 0.1267], ["Ni", "2i", 0.2777, 0.5907, 0.8701], ["Ni", "2i", 0.3405, 0.5273, 0.3751], ["Ni", "2i", 0.4137, 0.2195, 0.1277], ["Ni", "2i", 0.4686, 0.1564, 0.6196], ["Pd", "2i", 0.0921, 0.2783, 0.8748], ["Si", "2i", 0.064, 0.6349, 0.382], ["Si", "2i", 0.1118, 0.1894, 0.1309], ["Si", "2i", 0.1414, 0.0673, 0.3821], ["Si", "2i", 0.2111, 0.622, 0.1345], ["Si", "2i", 0.3063, 0.8897, 0.8744], ["Si", "2i", 0.3629, 0.4448, 0.6257], ["Si", "2i", 0.4016, 0.3053, 0.8747], ["Si", "2i", 0.4418, 0.8598, 0.6236]], "relaxed_in": "r²SCAN", "starting_structure": "an ordered model of a disordered alloy, made by putting other elements into a structure from the Materials Project or the Crystallography Open Database and relaxing it with the learned potential PET-OMat"}, "values": {"filled_shells": {"Ni 3d": {"electrons_per_atom": 8.9, "centre_eV": -3.03, "lower_mark_eV": -4.8, "upper_mark_eV": -1.7}, "Pd 4d": {"electrons_per_atom": 9.2, "centre_eV": -5.05, "lower_mark_eV": -7.3, "upper_mark_eV": -2.7}, "Si 3p": {"electrons_per_atom": 2.9, "centre_eV": -4.71, "lower_mark_eV": -9.2, "upper_mark_eV": -1.4}}, "states_at_the_fermi_level_per_eV_per_atom": 0.27, "mean_states_per_eV_per_atom_in_ranges_from_the_fermi_level": {"−1.5 to 0 eV": 0.31, "−0.3 to 0 eV": 0.25, "0 to 0.3 eV": 0.28, "0 to 1.5 eV": 0.32}, "shares_at_the_fermi_level_percent": {"Ni 3d": 46, "Si 3p": 36, "Pd 4d": 3, "the rest": 15}, "states_at_the_fermi_level_per_eV_per_atom_of_its_element": {"Ni 3d": 0.28, "Pd 4d": 0.12, "Si 3p": 0.19}}, "ground_state": {"method": "r²SCAN", "program": "our DFT code", "energy_above_hull_meV_per_atom": 21, "magnetic_order": "none"}, "notes_on_the_results": {"notes": ["Within 1.5 eV of the Fermi level the density of states, per eV and atom and averaged over about 0.1 eV, is highest (0.65) at the lower end of that range. Within 1.5 eV of the Fermi level it is lowest (0.24) at −0.45 eV."]}, "run_times": {"this_property": ["Our DFT code, r²SCAN single point with density of states (32 atoms, 6×6×6 k-mesh, 10×10×10 k-mesh for the density of states): 5.7 min on 16 vCPUs (AMD EPYC)."]}}